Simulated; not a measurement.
{"formula": "Na2MnPa2Se6", "space_group": "C2/m", "property": "refractive index and optical absorption", "method": {"name": "r²SCAN+rVV10 by independent particles, moved to HSE06's gap, without excitons, local fields, phonons or spin–orbit coupling", "program": "dft", "known_error": "We have no test on magnets, and in our tests on 54 other crystals with direct gaps over 1.2 eV, it missed the refractive index measured below the gap by 3% on average."}, "notes": ["Spin–orbit coupling, which is left out, splits a partly filled f shell, and may change the gap and this spectrum markedly.", "HSE06 can hold up moments and open a false gap in a compound that is really a metal, as many with one d electron or a mixed valence are.", "The onsets share the error of HSE06's gap. We have no test on such magnets, and in our tests on four magnetic dioxides of actinides HSE06 missed the measured gap by 0.3 eV on average.", "The remaining notes are on the crystal's structure and ground state.", "Few compounds of Pa have been made, so a missing competing phase is likelier than usual.", "A partly filled 5f shell has several states in r²SCAN, and a calculation can end in one that is up to 0.1 eV per atom above the lowest, with another gap and another ranking of the magnetic orders.", "r²SCAN puts the filled 5f levels of protactinium too high and the empty ones too low, so the real gap may be much wider than r²SCAN's.", "With spin–orbit coupling a gap in r²SCAN+rVV10 is usually too narrow, so it needn't be nearer the real one than the gap without.", "r²SCAN+rVV10 can choose the wrong magnetic order, or give one to a crystal that really has none."], "caution": "Some of these results are doubtful; see the notes after them.", "structure": {"cell": {"a": 7.072, "b": 12.284, "c": 7.259, "beta": 108.75}, "sites": [["Na", "4g", 0, 0.1676, 0], ["Mn", "2c", 0, 0, 0.5], ["Pa", "4h", 0, 0.3343, 0.5], ["Se", "4i", 0.2432, 0, 0.2735], ["Se", "8j", 0.24, 0.1645, 0.7302]], "relaxed_in": "r²SCAN+rVV10", "starting_structure": "a calculated one from the Alexandria database"}, "values": {"refractive_index_at_long_wavelengths": 2.35, "electronic_permittivity": 5.53, "refractive_index_at_589_nm": 2.6, "refractive_index_at_589_nm_by_polarisation": {"nearly perpendicular to the ab plane": 2.34, "at 36° from a": 2.66, "at 36° from b": 2.8}, "birefringence_at_long_wavelengths": 0.231, "birefringence_at_589_nm": 0.464, "abbe_number": null, "onset_of_direct_absorption_at_1_per_μm_eV": 2.14, "onset_above_band_gap_eV": 0.11, "onset_of_direct_absorption_at_10_per_μm_eV": 3.68, "direct_absorption_at_589_nm_per_μm": 0.56, "efficiency_of_an_ideal_solar_cell_0.5_μm_thick_by_direct_absorption_percent": 18.4}, "ground_state": {"method": "r²SCAN+rVV10", "program": "dft", "energy_above_hull_meV_per_atom": 54, "magnetic_order": "antiferromagnetic", "kind_of_order_is_decided_in_this_method": false}, "notes_on_the_results": {"notes": ["Every transition is moved up by 1.42 eV, which makes the least direct gap 2.04 eV, as in HSE06. That is also its band gap, to within 0.02 eV. The spectrum's run in the DFT code moved the transitions up by 1.24 eV, and our own script moved them from there to HSE06's direct gap, keeping their dipoles and finding the change in ε₁ by the Kramers–Kronig relation.", "The transition across r²SCAN+rVV10's least direct gap is forbidden or nearly so: its Kane energy 2|p|²/m is under 0.01 eV. The first transition at that point whose mean Kane energy is 1 eV or more lies 2.73 eV higher.", "The polarisations' onsets lie close together: their spread, from where one reaches 1 per μm to where all do, is 0.04 eV.", "Up to 9 eV, the mean ε₂, smoothed by 0.1 eV, has peaks of 0.80 at 2.3 eV, 1.3 at 3.7 eV, 7.0 at 4.9 eV and 7.3 at 8.4 eV.", "Light of 589 nm lies above the direct gap, so the index there is the real part of a complex one, which we haven't tested and which can change fast with the wavelength. The mean index doesn't rise from 656 nm to 486, where it is 2.49 and 2.48, so it has no Abbe number.", "The mean indices, the absorption, its onsets and the efficiency are from n and k averaged over the three principal polarisations, whose permittivities are the eigenvalues of the complex tensor. The electronic permittivity is the mean of those eigenvalues in the static limit, and so needn't be the mean index squared. At 589 nm the three polarisations have indices of 2.34, 2.66 and 2.80, and coefficients 4πk/λ of 0.56, 0.50 and 0.61 per μm. Where the polarisations differ much, a real film or powder can be far from their mean, depending on its grains' size and orientation.", "Sunlight (AM1.5G) offers 14.0 mA/cm² above the band gap of 2.03 eV, of which a film 500 nm thick on a mirror, with no reflection at its front, absorbs 11.6. With only the radiative loss of a perfect absorber with that gap, a film's efficiency would be 18.4%. That is as uncertain as the absorption near the edge.", "The shift exceeds the gap that it corrects, so the strength of the absorption near the edge is uncertain. Where that absorption is strong, the index is uncertain too, even at long wavelengths. In a magnet one shift for all transitions is crude, and those within an ion's own shell, which colour many such crystals, are missing. Its magnetic order, with its orbitals, has less symmetry than the given structure, and so adds to any difference between polarisations. Domains, or warmth, would average that part out. With Pa, spin–orbit coupling could lower the edge by anything from almost nothing to about 1.2 eV, and no value from this spectrum is corrected for that. If p, d or f levels of Pa form a band edge, spin–orbit coupling mixes them, which can brighten a weak or forbidden transition, though not one that parity forbids. r²SCAN+rVV10 misplaces the f levels of Pa, so the transitions from or to them are unreliable.", "The HSE06 gap to which the spectrum is moved is itself unsure. Another state of the electrons lies only 0.2 meV per atom above the one that is taken, and has other magnetic moments and a gap of about 1.8 eV, so the shift hangs on a very small difference in energy.", "The remaining notes are on the crystal's structure and ground state.", "The ground state's moments on protactinium are the spins alone, without the orbital moments that spin–orbit coupling brings. The real moments on protactinium, and their order, may be quite different, or they may vanish.", "The ground state's band edges weren't searched for again with spin–orbit coupling, so its gap with that may be too wide."]}, "run_times": {"this_property": ["HSE06 single point with band energies, 2 runs (22 atoms, 18 k-points, bands at 8 k-points, spin-polarised): 22 to 36 min each on 32 vCPUs (Intel Xeon).", "PBEsol+U single point, 2 runs (22 atoms, 4 k-points, spin-polarised): 33 s to 5.8 min each on 4 vCPUs (Intel Xeon).", "PBEsol+U search for the lowest filling of the orbitals (22 atoms, 4 k-points, spin-polarised, light settings): 5.1 min on 4 vCPUs (Intel Xeon).", "r²SCAN+rVV10 single point with independent-particle optics, 2 runs (22 atoms, 90 k-points, spin-polarised): 5.0 min (1 k-point for the optics, 92 empty bands) and 1.9 h (165 empty bands, k·p interpolation between the k-points) on 16 vCPUs (Intel Xeon).", "Together these used 64 vCPU-hours.", "Of these, the runs added for an absorption spectrum (methods run: r²SCAN+rVV10) used 32 vCPU-hours.", "A calculation may also rest on runs that weren't added for it."]}}